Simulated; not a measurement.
{"formula": "RbInH2", "space_group": "Cmcm", "property": "spin–orbit splittings at the band edges", "method": {"name": "r²SCAN with spin–orbit coupling", "program": "dft", "known_error": "In our tests on 11 semiconductors with no atom heavier than tellurium, r²SCAN's split-off energies were typically 5% under the measured ones (in Carrier and Wei, arXiv:cond-mat/0403409), while its gaps are usually too narrow, and its spin splittings have had only one test against measurement (Sakano et al., arXiv:1205.3005)."}, "notes": ["The bands, and so the gap, were made self-consistent with spin–orbit coupling, with no atom moved.", "The crystal has an inversion, which with time reversal keeps every level twofold, so no band's spins are split.", "Coordinates of k are in the reciprocal axes of the conventional cell.", "The remaining notes are on the crystal's structure and ground state.", "The gap in r²SCAN is typically 20 to 30% too narrow, by our tests."], "structure": {"cell": {"a": 5.803, "b": 12.96, "c": 5.065}, "sites": [["Rb", "4c", 0, 0.1507, 0.25], ["In", "4c", 0, 0.4488, 0.25], ["H", "8g", 0.2364, 0.3555, 0.25]], "relaxed_in": "r²SCAN", "starting_structure": "a calculated one from the Open Quantum Materials Database"}, "values": {"r²SCAN_gap_without_the_coupling_eV": 1.2, "r²SCAN_gap_with_the_coupling_eV": 1.2, "valence_top_at": "Γ", "conduction_bottom_at": "zone-boundary point k = (0, 1, 0)", "valence_spin_splitting_meV": 0, "valence_spin_splitting_coefficient_α_eV_Å": 0, "conduction_spin_splitting_meV": 0, "conduction_spin_splitting_coefficient_α_eV_Å": 0}, "ground_state": {"method": "r²SCAN", "program": "dft", "energy_above_hull_meV_per_atom": 0, "magnetic_order": "none"}, "notes_on_the_results": {"notes": ["Without the coupling, neither edge is a threefold level that lies clear of the other bands, so no split-off energy is given."]}, "run_times": {"this_property": ["r²SCAN+SOC single point with band energies (8 atoms, 48 k-points, with a search for the band edges over many further k-points): 8 s on 16 vCPUs (AMD EPYC)."]}}